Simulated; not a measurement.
{"series": "Ions by the loss of NH2 from AsHₙ(NH2), in the gas", "what_changes": "the number of H ligands, n", "about": "These values are gathered from the members' own records, and the series may have further members that aren't given here. A pair of members is compared in the methods that have both. The methods disagree on it if two put it in opposite orders, each by more than any stated margin, and it's otherwise too close to tell if one is within that margin. Signs are counted likewise. A percentage is null where the mean size is within the margin. Agreement between methods doesn't show that they're right.", "quantities": [{"quantity": "the threshold at 0 K of dissociative attachment, with the electron on what is lost, in eV", "methods_and_checks": ["A threshold is the least energy that an electron has to bring for the parts at rest, with no barrier or resonance calculated, and a negative one means that the step gives out energy. Single points in PySCF, in a triple-zeta basis with diffuse functions (quadruple zeta for CCSD(T)), on ωB97X-D3(BJ) structures, with a shared spin–orbit shift and, unless the value is vertical, zero-point energy. A member may never have been made. Each ion has the lowest form that any start reached. Other isomers weren't searched for, and may lie lower. Thresholds of attachment aren't checked against measurements."], "members": [{"member": "e⁻ + As(NH2) → As + NH2⁻", "note": "The singlet of As(NH2) lies too close to its triplet to be sure of its spin.", "ωB97M-V": 1.97, "PBE0-D3(BJ)": 2.1, "r²SCAN-D4": 2.07, "B2GP-PLYP-D3(BJ)": 1.93, "CCSD(T)": 1.77}, {"member": "e⁻ + AsH(NH2) → AsH + NH2⁻", "ωB97M-V": 2.09, "PBE0-D3(BJ)": 2.2, "r²SCAN-D4": 2.12, "B2GP-PLYP-D3(BJ)": 2.06, "CCSD(T)": 1.96}, {"member": "e⁻ + AsH2(NH2) → AsH2 + NH2⁻", "ωB97M-V": 2.02, "PBE0-D3(BJ)": 2.1, "r²SCAN-D4": 1.97, "B2GP-PLYP-D3(BJ)": 2.01, "CCSD(T)": 1.96}], "agreement": {"margin": 0.05, "all methods": {"on_each_member's_sign": {"agree": 3, "disagree": 0}, "on_each_pair's_order": {"agree": 0, "disagree": 1, "too_close_to_tell": 2}}, "PBE0-D3(BJ) against ωB97M-V": {"on_each_member's_sign": {"agree": 3, "disagree": 0}, "on_each_pair's_order": {"agree": 2, "disagree": 0, "too_close_to_tell": 1}, "mean_difference": 0.107, "mean_absolute_difference_as_percent_of_the_mean_size": 5.3, "mean_absolute_difference_in_changes_between_members_as_percent_of_their_mean_size": 41.7}, "r²SCAN-D4 against ωB97M-V": {"on_each_member's_sign": {"agree": 3, "disagree": 0}, "on_each_pair's_order": {"agree": 1, "disagree": 0, "too_close_to_tell": 2}, "mean_difference": 0.0267, "mean_absolute_difference_as_percent_of_the_mean_size": 3.0, "mean_absolute_difference_in_changes_between_members_as_percent_of_their_mean_size": 125.0}, "B2GP-PLYP-D3(BJ) against ωB97M-V": {"on_each_member's_sign": {"agree": 3, "disagree": 0}, "on_each_pair's_order": {"agree": 1, "disagree": 0, "too_close_to_tell": 2}, "mean_difference": -0.0267, "mean_absolute_difference_as_percent_of_the_mean_size": 1.3, "mean_absolute_difference_in_changes_between_members_as_percent_of_their_mean_size": 25.0}, "CCSD(T) against ωB97M-V": {"on_each_member's_sign": {"agree": 3, "disagree": 0}, "on_each_pair's_order": {"agree": 1, "disagree": 0, "too_close_to_tell": 2}, "mean_difference": -0.13, "mean_absolute_difference_as_percent_of_the_mean_size": 6.4, "mean_absolute_difference_in_changes_between_members_as_percent_of_their_mean_size": 116.7}}}, {"quantity": "the threshold at 0 K of dissociative ionisation, in eV", "methods_and_checks": ["A threshold is the least energy that an electron has to bring for the parts at rest, with no barrier or resonance calculated, and a negative one means that the step gives out energy. Single points in PySCF, in a triple-zeta basis with diffuse functions (quadruple zeta for CCSD(T)), on ωB97X-D3(BJ) structures, with a shared spin–orbit shift and, unless the value is vertical, zero-point energy. A member may never have been made. Each ion has the lowest form that any start reached. Other isomers weren't searched for, and may lie lower. The check that follows covers only the members that are marked as within it. On 16 measured thresholds of dissociative ionisation (of halomethanes, three hydrides and three carbonyls), ωB97M-V is off by a mean of 0.25 eV (2.1%), which passes the limit of 3% that was set beforehand, as do its trends."], "members": [{"member": "e⁻ + As(NH2) → As⁺ + NH2 + 2 e⁻", "note": "The singlet of As(NH2) lies too close to its triplet to be sure of its spin. One determinant may give only part of the spin–orbit lowering of the free As⁺, so thresholds that produce it may be too high.", "ωB97M-V": 12.25, "PBE0-D3(BJ)": 12.46, "r²SCAN-D4": 12.57, "B2GP-PLYP-D3(BJ)": 12.26, "CCSD(T)": 12.29}, {"member": "e⁻ + AsH(NH2) → AsH⁺ + NH2 + 2 e⁻", "ωB97M-V": 12.2, "PBE0-D3(BJ)": 12.37, "r²SCAN-D4": 12.45, "B2GP-PLYP-D3(BJ)": 12.2, "CCSD(T)": 12.23}, {"member": "e⁻ + AsH2(NH2) → AsH2⁺ + NH2 + 2 e⁻", "ωB97M-V": 12.0, "PBE0-D3(BJ)": 12.13, "r²SCAN-D4": 12.17, "B2GP-PLYP-D3(BJ)": 12.0, "CCSD(T)": 12.03}], "agreement": {"margin": 0.05, "all methods": {"on_each_member's_sign": {"agree": 3, "disagree": 0}, "on_each_pair's_order": {"agree": 2, "disagree": 0, "too_close_to_tell": 1}}, "PBE0-D3(BJ) against ωB97M-V": {"on_each_member's_sign": {"agree": 3, "disagree": 0}, "on_each_pair's_order": {"agree": 2, "disagree": 0, "too_close_to_tell": 1}, "mean_difference": 0.17, "mean_absolute_difference_as_percent_of_the_mean_size": 1.4, "mean_absolute_difference_in_changes_between_members_as_percent_of_their_mean_size": 32.0}, "r²SCAN-D4 against ωB97M-V": {"on_each_member's_sign": {"agree": 3, "disagree": 0}, "on_each_pair's_order": {"agree": 2, "disagree": 0, "too_close_to_tell": 1}, "mean_difference": 0.247, "mean_absolute_difference_as_percent_of_the_mean_size": 2.0, "mean_absolute_difference_in_changes_between_members_as_percent_of_their_mean_size": 60.0}, "B2GP-PLYP-D3(BJ) against ωB97M-V": {"on_each_member's_sign": {"agree": 3, "disagree": 0}, "on_each_pair's_order": {"agree": 2, "disagree": 0, "too_close_to_tell": 1}, "mean_difference": 0.00333, "mean_absolute_difference_as_percent_of_the_mean_size": 0.0, "mean_absolute_difference_in_changes_between_members_as_percent_of_their_mean_size": 4.0}, "CCSD(T) against ωB97M-V": {"on_each_member's_sign": {"agree": 3, "disagree": 0}, "on_each_pair's_order": {"agree": 2, "disagree": 0, "too_close_to_tell": 1}, "mean_difference": 0.0333, "mean_absolute_difference_as_percent_of_the_mean_size": 0.3, "mean_absolute_difference_in_changes_between_members_as_percent_of_their_mean_size": 4.0}}}, {"quantity": "the threshold at 0 K of dissociative attachment, with the electron on what remains, in eV", "methods_and_checks": ["A threshold is the least energy that an electron has to bring for the parts at rest, with no barrier or resonance calculated, and a negative one means that the step gives out energy. Single points in PySCF, in a triple-zeta basis with diffuse functions (quadruple zeta for CCSD(T)), on ωB97X-D3(BJ) structures, with a shared spin–orbit shift and, unless the value is vertical, zero-point energy. A member may never have been made. Each ion has the lowest form that any start reached. Other isomers weren't searched for, and may lie lower. Thresholds of attachment aren't checked against measurements."], "members": [{"member": "e⁻ + As(NH2) → As⁻ + NH2", "note": "The singlet of As(NH2) lies too close to its triplet to be sure of its spin.", "ωB97M-V": 1.85, "PBE0-D3(BJ)": 1.85, "r²SCAN-D4": 1.75, "B2GP-PLYP-D3(BJ)": 1.87, "CCSD(T)": 1.78}, {"member": "e⁻ + AsH(NH2) → AsH⁻ + NH2", "ωB97M-V": 1.72, "PBE0-D3(BJ)": 1.71, "r²SCAN-D4": 1.6, "B2GP-PLYP-D3(BJ)": 1.74, "CCSD(T)": 1.66}, {"member": "e⁻ + AsH2(NH2) → AsH2⁻ + NH2", "ωB97M-V": 1.5, "PBE0-D3(BJ)": 1.47, "r²SCAN-D4": 1.34, "B2GP-PLYP-D3(BJ)": 1.53, "CCSD(T)": 1.46}], "agreement": {"margin": 0.05, "all methods": {"on_each_member's_sign": {"agree": 3, "disagree": 0}, "on_each_pair's_order": {"agree": 3, "disagree": 0}}, "PBE0-D3(BJ) against ωB97M-V": {"on_each_member's_sign": {"agree": 3, "disagree": 0}, "on_each_pair's_order": {"agree": 3, "disagree": 0}, "mean_difference": -0.0133, "mean_absolute_difference_as_percent_of_the_mean_size": 0.8, "mean_absolute_difference_in_changes_between_members_as_percent_of_their_mean_size": 8.6}, "r²SCAN-D4 against ωB97M-V": {"on_each_member's_sign": {"agree": 3, "disagree": 0}, "on_each_pair's_order": {"agree": 3, "disagree": 0}, "mean_difference": -0.127, "mean_absolute_difference_as_percent_of_the_mean_size": 7.5, "mean_absolute_difference_in_changes_between_members_as_percent_of_their_mean_size": 17.1}, "B2GP-PLYP-D3(BJ) against ωB97M-V": {"on_each_member's_sign": {"agree": 3, "disagree": 0}, "on_each_pair's_order": {"agree": 3, "disagree": 0}, "mean_difference": 0.0233, "mean_absolute_difference_as_percent_of_the_mean_size": 1.4, "mean_absolute_difference_in_changes_between_members_as_percent_of_their_mean_size": 2.9}, "CCSD(T) against ωB97M-V": {"on_each_member's_sign": {"agree": 3, "disagree": 0}, "on_each_pair's_order": {"agree": 3, "disagree": 0}, "mean_difference": -0.0567, "mean_absolute_difference_as_percent_of_the_mean_size": 3.4, "mean_absolute_difference_in_changes_between_members_as_percent_of_their_mean_size": 8.6}}}]}